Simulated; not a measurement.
{"formula": "Ge2P2Se6", "space_group": "Pc", "property": "electric field gradients and quadrupole couplings", "method": {"name": "r²SCAN+rVV10", "program": "dft", "known_error": "In our tests on 74 crystals, 83 quadrupole couplings of various elements lay typically 10% from the measured ones, and within 25% four times in five, though small ones can be far off."}, "notes": ["The gradients are for atoms at rest. Vzz is the tensor's principal value of largest size. A coupling is the size of eQVzz/h, for the isotope's tabulated quadrupole moment Q (Stone, IAEA, INDC(NDS)-0833, 2021). A site's number counts its element's sites in the structure's order.", "The remaining notes are on the crystal's structure and ground state.", "The gap in r²SCAN+rVV10 is typically 20 to 30% too narrow, by our tests."], "caution": "Some of these results are doubtful; see the notes after them.", "structure": {"cell": {"a": 6.723, "b": 7.695, "c": 11.939, "beta": 124.42}, "sites": [["Ge", "2a", 0, 0.1015, 0], ["Ge", "2a", 0.4909, 0.3545, 0.468], ["P", "2a", 0.6418, 0.1417, 0.2378], ["P", "2a", 0.9008, 0.3528, 0.3671], ["Se", "2a", 0.072, 0.4522, 0.2679], ["Se", "2a", 0.1574, 0.2247, 0.5624], ["Se", "2a", 0.3938, 0.249, 0.0358], ["Se", "2a", 0.4858, 0.0611, 0.3497], ["Se", "2a", 0.6631, 0.4502, 0.8634], ["Se", "2a", 0.8704, 0.0721, 0.7528]], "relaxed_in": "r²SCAN+rVV10", "starting_structure": "a guess, made by putting other elements into another crystal's structure, and relaxing or resizing it with learned potentials"}, "values": {"sites": {"Ge1": {"Vzz_1e21_V_per_m2": -6.29, "asymmetry": 0.25, "Vzz_axis": "at 23° to its shortest bond (to Se)", "isotope": "73Ge", "quadrupole_coupling_size_MHz": 29.8, "highest_NQR_line_MHz": 4.94}, "Ge2": {"Vzz_1e21_V_per_m2": -5.95, "asymmetry": 0.48, "Vzz_axis": "at 44° to its shortest bond (to Se)", "isotope": "73Ge", "quadrupole_coupling_size_MHz": 28.2, "highest_NQR_line_MHz": 4.61}, "P1": {"Vzz_1e21_V_per_m2": 0.63, "asymmetry": 0.88}, "P2": {"Vzz_1e21_V_per_m2": -0.56, "asymmetry": 0.32}, "Se1": {"Vzz_1e21_V_per_m2": 40.7, "asymmetry": 0.73}, "Se2": {"Vzz_1e21_V_per_m2": 41.3, "asymmetry": 0.66}, "Se3": {"Vzz_1e21_V_per_m2": 41.8, "asymmetry": 0.69}, "Se4": {"Vzz_1e21_V_per_m2": 38.1, "asymmetry": 0.56}, "Se5": {"Vzz_1e21_V_per_m2": 39.1, "asymmetry": 0.8}, "Se6": {"Vzz_1e21_V_per_m2": 38.7, "asymmetry": 0.93}}}, "ground_state": {"method": "r²SCAN+rVV10", "program": "dft", "energy_above_hull_meV_per_atom": 50, "magnetic_order": "none"}, "notes_on_the_results": {"notes": ["By Löwdin's projections, Ge1's p orbital along the axis of Vzz holds 0.70 electrons, and the two across it 0.60 each on average; Ge2's p orbital along the axis of Vzz holds 0.73 electrons, and the two across it 0.60 each on average. These counts move charge from anions to cations, so they compare only between sites with like neighbours, and to about 0.03 electron. In our tests an imbalance of under 0.2 electron followed the gradient poorly.", "Where the asymmetry is near 1, Vzz's sign and axis say little."]}, "run_times": {"this_property": ["r²SCAN+rVV10 single point with electric field gradients (20 atoms, 72 k-points): 26 s on 16 vCPUs (AMD EPYC).", "r²SCAN+rVV10 single point (20 atoms, 72 k-points): 46 s on 16 vCPUs (AMD EPYC).", "Together these used 19 vCPU-minutes."]}}